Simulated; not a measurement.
{"property": "core-level binding energies and their shifts (XPS)", "surface": "β-Si₃N₄(0001) with 6.0 NH₂ and 6.0 NH per nm²", "species": "SiH2 (silylene), adsorbed whole. Its Si is bonded to 1 N of the surface.", "structure_from": "r²SCAN+rVV10 in our DFT code relaxed it, after a search with a learned potential. It's the lowest structure found in which the adsorbate stays whole, and its reactions, which may lead lower, weren't searched for. In that functional it lies at -1.87 eV from the clean slab and the free adsorbate.", "series": ["Core levels after adsorption of SiHx on β-Si₃N₄(0001) with 6.0 NH₂ and 6.0 NH per nm², changing the number of H", "Core levels after adsorption of SiH2 on the metals, nitrides and oxides that meet in selective deposition, changing the surface"], "slab": "The slab was cut from the bulk crystal, with five atomic planes. Its lowest layers are held at the bulk's places, and their cut bonds are capped with H. Its top was annealed with the learned potential PET-MAD-S 1.6, and r²SCAN+rVV10 then chose among several forms. Here its cell has 46 Si, 69 N and 47 H in all, on 1.50 nm², which makes 0.67 of the added species per nm². The crystal's own narrow channels run straight through the slab, to its held back.", "definition": "A binding energy is the energy that takes one electron out of that atom's core shell, with the other electrons relaxed and the nuclei held, as in the main line of an X-ray photoelectron spectrum (XPS). It counts from the clean face's vacuum level, with the substrate's own lines held where they are on the clean face, as spectra are aligned in practice. A measured spectrum counts from the sample's Fermi level, and so lies several eV lower, so it's the distances between the lines here, the substrate's included, that compare with one. A shift is this line less the other, so that a positive one is a higher binding energy. Its initial-state part is the change in the depth of the shell's Kohn–Sham level without a hole, and its final-state part is the rest, which is negative where the hole is better screened. Satellites, multiplets and vibrations are left out.", "method": "Plane-wave PAW DFT in VASP 6.6.1, in r²SCAN, HSE06 and PBEsol, all on that one structure, with a cutoff of 450 eV, real-space projectors, Gaussian smearing of 0.05 eV, the Γ point, and the Coulomb kernel cut off across the vacuum. The PAW files are Si_GW, N_GW and H. Each energy is the difference of two self-consistent total energies, with and without the hole (ΔSCF). The hole is spherical and has no spin, and the rest of the core is frozen. The runs have no spin. The electron leaves the slab. Our own classical correction turns the thin slab, with a hole in every cell, into a thick solid with one hole. It treats the hole as a charge in a layered dielectric (after Komsa and Pasquarello, Phys. Rev. Lett. 110, 095505, 2013), whose permittivity is the slab's own answer to a field in r²SCAN. With a hole the bands' fillings are held, with few or no empty bands, so VASP's warnings of too few bands and of their order are expected. The energy is minimised until a step gains under 3 meV, or for at most 16 steps (twice, if those still gain over 30), in PBEsol from the ground state's orbitals, and then in each other functional from the last one's. That aims at the state which grows out of the ground state, though where the hole pulls an empty level down, electrons can drift into it. Charges are Bader's, from critic2, and count the hole's own. They're only a rough guide to a shift, since a hole makes its atom's basin swell, and the border between two atoms of one element moves easily. So a species' gain of Bader electrons overstates what the hole draws from the slab, most of all where its atom is bonded to the surface. A bond here is a distance within about 0.4 Å of the sum of two covalent radii.", "scale": "The calculation gives only differences, so each functional is made to match one measured line of each element, which no shift depends on: Si 2p3/2 at 107.1 eV in SiH4 gas (our estimate from the 107.3 eV that Ozaki et al., 2016 give for Si 2p, which we take for the doublet's centre); N 1s at 405.52 eV in NH3 gas (as given by Jana and Herbert, 2023).", "known_errors": "Our lab check was on OH, water and small molecules on oxides, half of them on TiO₂. r²SCAN missed 14 measured shifts between two lines of one element in one sample by 0.30 eV on average, or 11% of their mean size (HSE06 by 0.31 eV and PBEsol by 0.29 eV), and by 1.1 at most, and had the right sign in 14 of the 14 of 0.2 eV or more. It missed 4 distances between lines of unlike elements by 0.34 eV on average, or 0.16% (HSE06 by 0.26 eV and PBEsol by 0.53 eV), and by 0.5 at most. That met our own marks. It had no case like this one, with such a species on this sort of substrate, so these values' errors may be larger. On the molecules by which we chose the PAW files, r²SCAN's shifts differed on average from those of all-electron PySCF, whose whole core relaxes, by 0.18 eV for Si (7%; 6 molecules; 0.11 eV in the final-state part alone) and 0.04 eV for N (1%; 8 molecules; 0.02 eV in the final-state part alone). In tests on a few insulators and semiconductors, a line moved by 0.03 eV on average and 0.16 at most with the holes twice as far apart, at the same coverage (21 holes, in PBEsol); by 0.03 eV on average and 0.10 at most with a thicker slab (9 holes, in PBEsol); by 0.01 eV on average and 0.08 at most with a finer k-mesh (15 holes, in PBEsol); by 0.03 eV on average and 0.13 at most with a cutoff of 600 eV and exact projectors (9 holes, in r²SCAN). Between our thin slabs of one compound, the distance of the substrate's own lines from each other varies by up to about 0.4 eV (0.7 in SrTiO₃). No shift of a surface species from a free molecule was checked against measurements, and such a one also has the error of the face's vacuum level. The lines are for this coverage, and include the field of the species in the other cells. In three PBEsol tests outside metals, a quarter of the coverage moved a line by 0.14 to 0.37 eV, or 14 to 27% of the species' change to the vacuum level. A line also depends on its structure: bonds 0.02 Å shorter moved one molecule's Hf 4f by 0.22 eV.", "substrate": {"about": "Its own lines are of a hole on one atom near the clean slab's middle, which is only 4 Å under its outermost atoms, moved by their initial-state shifts to the mean of that element's atoms there.", "binding_energy_eV": {"Si 2p3/2": {"r²SCAN": 104.67, "HSE06": 104.68, "PBEsol": 104.55}, "N 1s": {"r²SCAN": 400.42, "HSE06": 400.44, "PBEsol": 400.55}}, "standard_deviation_of_those_atoms'_levels_in_r²SCAN_eV": {"Si": 0.05, "N": 0.1}, "electronic_permittivity_in_the_slab's_middle_in_r²SCAN": 4.0, "change_of_the_vacuum_level_from_the_clean_face's_in_r²SCAN_eV": 0.91}, "lines": [{"line": "Si 2p3/2", "atom": "Si1", "which_is": "Si in SiH2, bonded to 2 H, and to N of the surface", "atoms_like_it_with_itself": 1, "bond_lengths_ang": {"H": [1.52, 1.53], "surface N": [1.97]}, "height_over_the_clean_face's_outermost_heavy_atom_ang": 1.7, "binding_energy_eV": {"r²SCAN": 103.21, "HSE06": 103.26, "PBEsol": 103.3}, "shifts": [{"from": "the substrate's own line", "eV": {"r²SCAN": -1.46, "HSE06": -1.42, "PBEsol": -1.25}, "initial-state_part_in_r²SCAN_eV": -1.72, "final-state_part_in_r²SCAN_eV": 0.26}, {"from": "free SiH2's Si bonded to 2 H", "eV": {"r²SCAN": -5.08, "HSE06": -5.05, "PBEsol": -5.12}, "initial-state_part_in_r²SCAN_eV": -2.95, "final-state_part_in_r²SCAN_eV": -2.13}], "in_r²SCAN": {"bader_charge_without_and_with_the_hole_e": [1.36, 1.13], "species'_gain_of_bader_electrons_with_the_hole": 0.37, "correction_for_the_hole's_images_already_included_eV": 2.3}}, {"line": "N 1s", "atom": "N2", "which_is": "surface N bonded to 2 H and Si, and to Si of the species", "atoms_like_it_with_itself": 1, "bond_lengths_ang": {"H": [1.02, 1.03], "Si": [1.8], "species Si": [1.97]}, "hydrogen_bonds": ["donated to N, 1.97 Å from the H"], "height_over_the_clean_face's_outermost_heavy_atom_ang": 0.0, "binding_energy_eV": {"r²SCAN": 403.05, "HSE06": 403.06, "PBEsol": 403.02}, "shifts": [{"from": "the substrate's own line", "eV": {"r²SCAN": 2.63, "HSE06": 2.62, "PBEsol": 2.47}, "initial-state_part_in_r²SCAN_eV": 1.99, "final-state_part_in_r²SCAN_eV": 0.64}], "in_r²SCAN": {"bader_charge_without_and_with_the_hole_e": [-1.73, -1.52], "correction_for_the_hole's_images_already_included_eV": 2.12}}], "agreement_of_the_functionals": {"shifts_whose_sign_they_agree_on": 3, "shifts_whose_sign_they_disagree_on": 0, "their_mean_span": "0.15 eV, or 5% of the shifts' mean size"}, "clean_face's_top_atoms'_binding_energies_in_r²SCAN_eV": ["N bonded to 2 H and Si, 0.0 Å deep: 402.16", "Si bonded to 4 N, 1.4 Å deep: 104.83", "N bonded to H and 2 Si, 1.5 Å deep: 400.95", "N bonded to 3 Si, 1.2 Å deep: 400.59", "Si bonded to 4 N, 2.9 Å deep: 104.71", "N bonded to 3 Si, 2.9 Å deep: 400.64"], "structure": {"about": "In Å, with z along the outward normal. The atoms with lines are numbered, and the rest of the species and the slab's nearest atoms follow.", "cell_ang": [[13.158, 0.0, 0.0], [-6.579, 11.395, 0.0], [0.0, 0.0, 21.0]], "atoms": ["Si1 0.00 0.00 0.00", "N2 0.00 1.03 -1.68", "H 0.24 1.26 0.82", "H -1.53 0.09 0.12", "H -0.51 1.89 -1.53", "H 0.97 1.33 -1.89", "Si -0.59 0.20 -3.16", "H -2.15 -1.83 -0.87", "H -3.78 1.00 -0.84", "N 0.14 -1.33 -3.19", "N -2.27 0.00 -2.97", "H 1.66 -1.82 -1.36", "N 1.96 2.43 -3.18", "H 1.67 3.18 -2.55", "N -0.05 1.01 -4.58", "H -2.01 3.20 -2.35", "H -0.19 -1.95 -2.45", "N -2.35 -2.39 -1.69", "N -2.30 2.73 -3.20", "Si 0.96 2.42 -4.58", "N -4.27 1.30 -1.67"]}, "run_times": ["the ground state of a slab in VASP, in PBEsol and then r²SCAN and then HSE06, with its answer to a field (162 atoms): 1,263 s on 16 vCPUs (AMD EPYC).", "a core hole of a slab in VASP, in PBEsol and then r²SCAN and then HSE06, 2 runs (162 atoms): 840 to 941 s each on 16 vCPUs (AMD EPYC, Intel Xeon)."]}